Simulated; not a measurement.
{"material": "amorphous Sc₀.₈Ti₀.₂O₁.₆ on monolayer MoTe₂", "family": "amorphous insulators on monolayer channels", "design": {"channel": "MoTe2", "host": "Sc", "guest": "Ti", "share": 0.2, "nitrogen": 0}, "what": "one periodic stack of amorphous Sc₀.₈Ti₀.₂O₁.₆ and monolayer MoTe₂, with two interfaces", "formula": "Mo12Sc44Ti11H8O92Te24", "method": "A stack is periodic, with one perfect trigonal prismatic sheet of 12 formula units between the two faces of a film of the insulator. The film was melted and quenched alone by the learned potential PET-MAD, with every mass set to 25 u, and four hydrogens on each face, which extra anions balance (two H₂O in an oxide). Restraints kept it within 21 Å, the anions apart, and each hydrogen on an anion near its face. That potential, with D3's dispersion, laid the sheet on the film and set the stack's height. Then r²SCAN+rVV10 relaxed its atoms for up to about eight steps at Γ, and r²SCAN at one other k-point lined up the sheet and the film's middle by the potentials at their atoms. The insulator's edges are medians over 6 cells of the glass alone, which PET-MAD quenched and r²SCAN relaxed. They are from PBE0 with 1/ε∞ of exact exchange, in one snapshot of PET-MAD's zero-point and 300 K vibrations. The sheet is cut from the 2H crystal, as r²SCAN+rVV10 relaxes that. Its edges are the free sheet's in HSE06, each moved as spin–orbit coupling moves r²SCAN's. The code is our DFT code, but for the crystal, the spin–orbit shifts and the glass's ε∞, which are VASP's.", "check_against_measurements": {"summary": "This method failed its check, against 20 barriers for holes by photoemission on MoS₂ and WS₂ of one or more layers. A change of insulator was 1.31 eV off (root mean square), where 0.5 was allowed and predicting no change gives 1.28. The values were 1.0 eV off, and the worst, one each of TiO₂ and ZnO, 2.5 eV. Three changes of channel on silica were 0.95 eV off, against 0.57. Six conduction edges by internal photoemission were from 0.4 eV too low to 1.4 eV too high. These figures are from before hydrogen was tethered to the anions in the melt. The channel's gap, which the barrier for electrons subtracts, is unchecked, as are the density, the permittivity and the bonds.", "properties": {}}, "caveats": ["The barriers rest on the dipoles of the film's faces, which the potential and the assumed amount of hydrogen set, and the standard errors leave that out. The potential feels no long-range field, and nothing keeps a film unpolarised. So a stack's barriers are for the film's middle, between faces whose own can differ by 2 eV. An insulator that is grown on a sheet may meet it quite differently, and its screening of the sheet's gap isn't included.", "A stack has a gap if r²SCAN gives it over 0.3 eV at its one k-point. The others are averaged in, and the mean is unsound if they are the majority.", "By our own rule, a cell is partly crystallised if its cations' strongest Bragg peak is over half a perfect crystal's. Glassy ones have 0.15 to 0.4 of it, and some lie between.", "The hybrid's gaps of these glasses can miss those of real films by about 2 eV either way. Silica's is 9.9 eV against a measured 8.9 (Afanas'ev and Stesmans, 2000).", "The quick quench leaves defects in some films, such as molecules of water, or silicon with under four anions."], "this_stack": {"electron_barrier_ev": 1.966, "hole_barrier_ev": 2.196, "r2scan_gap_at_one_k_point_ev": 1.507}, "mean_of_all_stacks": {"electron_barrier_ev": 1.761, "hole_barrier_ev": 2.401, "percent_with_a_gap": 100.0}, "partly_crystallised": false, "strongest_bragg_peak_of_the_cations": 0.274, "closest_pair_across_without_hydrogen": {"atoms": "Te–O", "angstrom": 2.97}, "hydrogens_on_no_anion": 0, "quench_ps": 13.8, "structure_from_learned_potential": {"lattice_angstrom": [[12.271, 0.0, 0.0], [-6.135, 10.627, 0.0], [0.0, 0.0, 22.863]], "sites_fractional": [["Mo", 0.153, 0.6762, 0.0751], ["Te", 0.8168, 0.3436, 0.9992], ["Te", 0.8206, 0.3428, 0.1557], ["Mo", 0.3164, 0.0067, 0.0786], ["Te", 0.9836, 0.6749, 0.998], ["Te", 0.9883, 0.6774, 0.1542], ["Mo", 0.1523, 0.1766, 0.0772], ["Te", 0.818, 0.8399, 0.9976], ["Te", 0.8198, 0.8435, 0.1548], ["Mo", 0.3192, 0.5081, 0.076], ["Te", 0.9866, 0.1757, 0.9966], ["Te", 0.9842, 0.1756, 0.1549], ["Mo", 0.4865, 0.8441, 0.0746], ["Te", 0.1531, 0.5082, 0.9969], ["Te", 0.1514, 0.5087, 0.153], ["Mo", 0.4849, 0.3421, 0.0797], ["Te", 0.1528, 0.0098, 0.9988], ["Te", 0.1504, 0.009, 0.1561], ["Mo", 0.6525, 0.6744, 0.0777], ["Te", 0.3211, 0.3411, 0.9984], ["Te", 0.3176, 0.3432, 0.1568], ["Mo", 0.8196, 0.0095, 0.0754], ["Te", 0.4878, 0.6746, 0.9983], ["Te", 0.4843, 0.6776, 0.1535], ["Mo", 0.6531, 0.1747, 0.0783], ["Te", 0.318, 0.8433, 0.9965], ["Te", 0.3205, 0.8412, 0.1538], ["Mo", 0.8187, 0.5094, 0.0779], ["Te", 0.4835, 0.1731, 0.0032], ["Te", 0.4855, 0.1739, 0.1572], ["Mo", 0.986, 0.8428, 0.0765], ["Te", 0.6498, 0.5061, 0.0], ["Te", 0.6537, 0.5091, 0.1575], ["Mo", 0.985, 0.3412, 0.0756], ["Te", 0.6536, 0.0112, 0.9961], ["Te", 0.653, 0.007, 0.1548], ["O", 0.6, 0.5242, 0.8094], ["Sc", 0.2699, 0.4963, 0.6909], ["Sc", 0.1017, 0.7872, 0.5626], ["Sc", 0.9736, 0.423, 0.6705], ["Sc", 0.9777, 0.0628, 0.5502], ["Sc", 0.5247, 0.4959, 0.6487], ["Ti", 0.5362, 0.6495, 0.7923], ["Sc", 0.7597, 0.7077, 0.5568], ["O", 0.36, 0.3853, 0.5158], ["Sc", 0.8997, 0.8773, 0.6648], ["O", 0.6432, 0.8628, 0.494], ["O", 0.8683, 0.5837, 0.4281], ["Ti", 0.9157, 0.6284, 0.695], ["Sc", 0.8711, 0.4338, 0.8333], ["O", 0.5386, 0.6187, 0.7136], ["O", 0.5923, 0.9353, 0.6157], ["O", 0.0385, 0.5039, 0.3627], ["Ti", 0.2175, 0.8464, 0.4126], ["O", 0.3831, 0.0989, 0.6355], ["O", 0.0635, 0.7523, 0.737], ["O", 0.272, 0.7339, 0.4244], ["O", 0.2289, 0.1367, 0.6911], ["O", 0.7417, 0.8936, 0.6938], ["O", 0.0943, 0.1602, 0.805], ["Sc", 0.7711, 0.3675, 0.4007], ["Sc", 0.8956, 0.5197, 0.5143], ["Sc", 0.8821, 0.2625, 0.5256], ["O", 0.4038, 0.7192, 0.5423], ["O", 0.8571, 0.8862, 0.5802], ["O", 0.8642, 0.0207, 0.8479], ["O", 0.8077, 0.2328, 0.6598], ["Sc", 0.4281, 0.2106, 0.3897], ["O", 0.8638, 0.3886, 0.5765], ["O", 0.1614, 0.5577, 0.7352], ["O", 0.032, 0.2438, 0.5286], ["O", 0.7911, 0.7491, 0.4673], ["O", 0.5888, 0.6677, 0.6027], ["Ti", 0.9788, 0.0419, 0.3949], ["O", 0.4163, 0.6551, 0.8552], ["O", 0.2488, 0.7955, 0.6078], ["Sc", 0.7211, 0.8327, 0.4165], ["Sc", 0.9414, 0.2058, 0.8237], ["Sc", 0.1263, 0.5223, 0.452], ["O", 0.0337, 0.61, 0.6504], ["O", 0.3474, 0.6728, 0.6597], ["O", 0.5988, 0.1418, 0.5743], ["Sc", 0.1044, 0.7871, 0.8198], ["O", 0.1616, 0.3092, 0.7233], ["O", 0.0619, 0.5966, 0.8553], ["O", 0.7923, 0.5282, 0.8832], ["O", 0.0942, 0.6214, 0.5221], ["O", 0.6919, 0.3146, 0.8029], ["Sc", 0.628, 0.1649, 0.8627], ["O", 0.7994, 0.4522, 0.6836], ["O", 0.4782, 0.3582, 0.7143], ["O", 0.3376, 0.2878, 0.8358], ["O", 0.3365, 0.5032, 0.7787], ["Sc", 0.2257, 0.0727, 0.4802], ["Sc", 0.6907, 0.3052, 0.6201], ["O", 0.9106, 0.8806, 0.373], ["O", 0.8533, 0.1207, 0.7465], ["O", 0.2508, 0.9814, 0.5501], ["O", 0.9328, 0.7802, 0.8447], ["O", 0.535, 0.8082, 0.7634], ["Sc", 0.684, 0.5532, 0.4309], ["O", 0.0352, 0.0248, 0.4688], ["Ti", 0.6467, 0.9866, 0.5382], ["O", 0.4291, 0.6118, 0.4406], ["O", 0.8152, 0.0819, 0.5655], ["Sc", 0.2309, 0.6236, 0.5796], ["O", 0.5002, 0.4008, 0.4153], ["O", 0.6055, 0.5585, 0.5097], ["O", 0.922, 0.3716, 0.7608], ["Ti", 0.2236, 0.3379, 0.8019], ["O", 0.389, 0.0908, 0.768], ["O", 0.0457, 0.1626, 0.3382], ["O", 0.256, 0.2139, 0.4055], ["O", 0.9847, 0.9607, 0.7435], ["Ti", 0.0403, 0.6265, 0.321], ["O", 0.5898, 0.1793, 0.3977], ["O", 0.8299, 0.2596, 0.8675], ["O", 0.4474, 0.018, 0.8645], ["O", 0.8268, 0.0278, 0.4072], ["O", 0.3988, 0.9092, 0.697], ["Sc", 0.4448, 0.9311, 0.7816], ["Sc", 0.1998, 0.3477, 0.5665], ["O", 0.2292, 0.4963, 0.5168], ["Ti", 0.213, 0.0507, 0.6136], ["O", 0.2687, 0.7746, 0.7968], ["O", 0.9332, 0.3994, 0.4629], ["Sc", 0.4523, 0.5856, 0.5359], ["Sc", 0.7485, 0.2208, 0.7428], ["O", 0.8251, 0.6897, 0.6604], ["Sc", 0.9949, 0.9675, 0.8307], ["O", 0.3071, 0.0133, 0.4035], ["Sc", 0.4247, 0.9595, 0.6127], ["Sc", 0.4481, 0.7898, 0.4615], ["O", 0.6907, 0.4451, 0.3496], ["O", 0.697, 0.7592, 0.8181], ["O", 0.1278, 0.4387, 0.6262], ["Sc", 0.2279, 0.5873, 0.8153], ["O", 0.9864, 0.0902, 0.6489], ["O", 0.1776, 0.1481, 0.5634], ["Sc", 0.5451, 0.7704, 0.6685], ["O", 0.8254, 0.2463, 0.3586], ["Sc", 0.8033, 0.0656, 0.6551], ["O", 0.6394, 0.6555, 0.3748], ["O", 0.1674, 0.968, 0.8455], ["Sc", 0.2408, 0.2762, 0.3226], ["O", 0.1412, 0.3644, 0.2803], ["O", 0.0818, 0.7742, 0.3626], ["Sc", 0.5189, 0.3696, 0.5176], ["Ti", 0.086, 0.1309, 0.7172], ["O", 0.1184, 0.8487, 0.4713], ["O", 0.8321, 0.5733, 0.7737], ["O", 0.4202, 0.19, 0.4845], ["O", 0.1257, 0.3824, 0.8421], ["Ti", 0.4231, 0.1876, 0.7047], ["Ti", 0.7745, 0.632, 0.8355], ["Sc", 0.7262, 0.9375, 0.7821], ["O", 0.49, 0.9599, 0.4998], ["Sc", 0.9478, 0.772, 0.4315], ["Sc", 0.3488, 0.1074, 0.8494], ["O", 0.8918, 0.5664, 0.2844], ["O", 0.4038, 0.2697, 0.3084], ["Sc", 0.5616, 0.151, 0.4893], ["O", 0.5644, 0.8431, 0.381], ["Sc", 0.2215, 0.7372, 0.6995], ["O", 0.7247, 0.1354, 0.4769], ["Sc", 0.0179, 0.3225, 0.3495], ["O", 0.0738, 0.901, 0.6283], ["O", 0.5389, 0.5991, 0.2722], ["O", 0.1794, 0.6696, 0.2755], ["O", 0.5951, 0.2331, 0.7002], ["O", 0.1489, 0.3855, 0.4101], ["Sc", 0.4835, 0.6544, 0.3536], ["Sc", 0.5343, 0.4507, 0.3233], ["Sc", 0.6966, 0.0874, 0.3921], ["O", 0.9097, 0.6795, 0.5451], ["O", 0.6876, 0.3755, 0.4813], ["O", 0.358, 0.4568, 0.6213], ["O", 0.3664, 0.4586, 0.3434], ["Sc", 0.6558, 0.4171, 0.7481], ["O", 0.6367, 0.0586, 0.7935], ["O", 0.5849, 0.3922, 0.6005], ["O", 0.5242, 0.2542, 0.8829], ["Sc", 0.3229, 0.4122, 0.433], ["H", 0.2143, 0.7365, 0.2468], ["H", 0.6225, 0.6616, 0.2601], ["H", 0.1941, 0.4529, 0.2725], ["H", 0.8097, 0.5209, 0.3071], ["H", 0.4231, 0.3588, 0.8329], ["H", 0.4561, 0.7266, 0.8811], ["H", 0.5674, 0.3442, 0.8777], ["H", 0.0625, 0.6002, 0.8976]]}, "structure_after_r2scan": {"lattice_angstrom": [[12.271, 0.0, 0.0], [-6.135, 10.627, 0.0], [0.0, 0.0, 22.863]], "sites_fractional": [["Mo", 0.0794, 0.6585, 0.0768], ["Te", 0.745, 0.3258, 0.9973], ["Te", 0.7424, 0.3238, 0.1552], ["Mo", 0.2372, 0.9873, 0.0766], ["Te", 0.9133, 0.6619, 0.999], ["Te", 0.9113, 0.6606, 0.1539], ["Mo", 0.0804, 0.1599, 0.0774], ["Te", 0.7431, 0.8243, 0.997], ["Te", 0.7436, 0.825, 0.1557], ["Mo", 0.2413, 0.4886, 0.0774], ["Te", 0.9121, 0.1582, 0.9985], ["Te", 0.9106, 0.1582, 0.1552], ["Mo", 0.4115, 0.829, 0.0753], ["Te", 0.0762, 0.4897, 0.9985], ["Te", 0.0739, 0.489, 0.1553], ["Mo", 0.4105, 0.3257, 0.0756], ["Te", 0.0747, 0.9929, 0.997], ["Te", 0.0759, 0.9919, 0.1567], ["Mo", 0.5791, 0.6577, 0.0769], ["Te", 0.2443, 0.326, 0.9971], ["Te", 0.2479, 0.3258, 0.1561], ["Mo", 0.7434, 0.9904, 0.0764], ["Te", 0.4096, 0.6572, 0.0], ["Te", 0.4104, 0.6597, 0.1541], ["Mo", 0.5774, 0.1581, 0.0751], ["Te", 0.2426, 0.8244, 0.9964], ["Te", 0.2446, 0.826, 0.1542], ["Mo", 0.7443, 0.4906, 0.0756], ["Te", 0.4033, 0.1532, 0.999], ["Te", 0.409, 0.1565, 0.1536], ["Mo", 0.9106, 0.829, 0.0766], ["Te", 0.5786, 0.4921, 0.9967], ["Te", 0.5787, 0.4895, 0.1544], ["Mo", 0.9087, 0.3239, 0.0764], ["Te", 0.5807, 0.9933, 0.9961], ["Te", 0.5776, 0.9936, 0.1546], ["O", 0.6175, 0.5281, 0.8079], ["Sc", 0.2867, 0.4982, 0.6914], ["Sc", 0.1214, 0.7948, 0.5607], ["Sc", 0.9911, 0.426, 0.6716], ["Sc", 0.9955, 0.0676, 0.5491], ["Sc", 0.5423, 0.4998, 0.6487], ["Ti", 0.5565, 0.6508, 0.7924], ["Sc", 0.7763, 0.7144, 0.5548], ["O", 0.3777, 0.39, 0.5164], ["Sc", 0.9186, 0.8815, 0.6646], ["O", 0.6595, 0.8654, 0.4942], ["O", 0.8815, 0.5852, 0.4279], ["Ti", 0.9346, 0.6316, 0.696], ["Sc", 0.8875, 0.4368, 0.8338], ["O", 0.5545, 0.6216, 0.7131], ["O", 0.6085, 0.9384, 0.6156], ["O", 0.056, 0.5089, 0.3674], ["Ti", 0.2357, 0.8526, 0.4103], ["O", 0.4001, 0.1013, 0.6352], ["O", 0.0819, 0.7548, 0.7381], ["O", 0.2908, 0.742, 0.4244], ["O", 0.2459, 0.141, 0.6903], ["O", 0.7604, 0.8977, 0.6931], ["O", 0.1142, 0.1634, 0.8058], ["Sc", 0.7863, 0.3737, 0.4], ["Sc", 0.912, 0.5244, 0.5143], ["Sc", 0.8963, 0.2657, 0.5263], ["O", 0.42, 0.7236, 0.5434], ["O", 0.8748, 0.8917, 0.5799], ["O", 0.8846, 0.0247, 0.8479], ["O", 0.8264, 0.2374, 0.6601], ["Sc", 0.4468, 0.2192, 0.3874], ["O", 0.8801, 0.3942, 0.577], ["O", 0.1772, 0.5596, 0.7355], ["O", 0.0477, 0.2484, 0.5293], ["O", 0.8061, 0.7534, 0.4654], ["O", 0.6064, 0.6716, 0.6029], ["Ti", 0.9957, 0.0453, 0.3934], ["O", 0.4392, 0.657, 0.8547], ["O", 0.2651, 0.8, 0.6078], ["Sc", 0.7371, 0.8378, 0.4152], ["Sc", 0.9609, 0.2093, 0.8243], ["Sc", 0.1428, 0.5257, 0.4538], ["O", 0.0515, 0.6124, 0.651], ["O", 0.3633, 0.6755, 0.6604], ["O", 0.6184, 0.148, 0.5741], ["Sc", 0.1253, 0.7907, 0.8213], ["O", 0.1769, 0.312, 0.725], ["O", 0.0797, 0.5996, 0.8545], ["O", 0.8025, 0.5272, 0.8829], ["O", 0.111, 0.6264, 0.5221], ["O", 0.7067, 0.3147, 0.8037], ["Sc", 0.6477, 0.1663, 0.8636], ["O", 0.8163, 0.4556, 0.6846], ["O", 0.4966, 0.3618, 0.7144], ["O", 0.3579, 0.2903, 0.8384], ["O", 0.3527, 0.5049, 0.7785], ["Sc", 0.244, 0.079, 0.4786], ["Sc", 0.7076, 0.3097, 0.6203], ["O", 0.9296, 0.8839, 0.3724], ["O", 0.8732, 0.1247, 0.7465], ["O", 0.2692, 0.9875, 0.5486], ["O", 0.9523, 0.7824, 0.8445], ["O", 0.5545, 0.8132, 0.7626], ["Sc", 0.6984, 0.5596, 0.4293], ["O", 0.0527, 0.0305, 0.4675], ["Ti", 0.6638, 0.9899, 0.5384], ["O", 0.4451, 0.6177, 0.4416], ["O", 0.8321, 0.0857, 0.5656], ["Sc", 0.2468, 0.6273, 0.5809], ["O", 0.5162, 0.4071, 0.4152], ["O", 0.6231, 0.5634, 0.5092], ["O", 0.9376, 0.3744, 0.7613], ["Ti", 0.2429, 0.3401, 0.8034], ["O", 0.4077, 0.0985, 0.7691], ["O", 0.063, 0.1693, 0.3376], ["O", 0.2746, 0.2212, 0.4047], ["O", 0.0023, 0.9645, 0.7437], ["Ti", 0.062, 0.6253, 0.3208], ["O", 0.6063, 0.1841, 0.3975], ["O", 0.8494, 0.2646, 0.8677], ["O", 0.466, 0.0195, 0.863], ["O", 0.844, 0.0323, 0.4062], ["O", 0.416, 0.9127, 0.697], ["Sc", 0.4649, 0.9322, 0.7816], ["Sc", 0.2165, 0.3509, 0.5672], ["O", 0.247, 0.501, 0.5184], ["Ti", 0.2315, 0.0564, 0.6127], ["O", 0.2881, 0.7762, 0.7963], ["O", 0.9494, 0.4036, 0.4641], ["Sc", 0.4688, 0.5898, 0.536], ["Sc", 0.7652, 0.2226, 0.7431], ["O", 0.8468, 0.6945, 0.6601], ["Sc", 0.0161, 0.9712, 0.8316], ["O", 0.3242, 0.0199, 0.4009], ["Sc", 0.4417, 0.9624, 0.6122], ["Sc", 0.4643, 0.7952, 0.4628], ["O", 0.7025, 0.4493, 0.349], ["O", 0.7175, 0.763, 0.8169], ["O", 0.145, 0.4415, 0.627], ["Sc", 0.2458, 0.5893, 0.815], ["O", 0.0051, 0.0946, 0.6486], ["O", 0.195, 0.1528, 0.5622], ["Sc", 0.5622, 0.7746, 0.6689], ["O", 0.8417, 0.2534, 0.3594], ["Sc", 0.8235, 0.0705, 0.6552], ["O", 0.651, 0.6598, 0.3736], ["O", 0.1881, 0.9715, 0.847], ["Sc", 0.2568, 0.2879, 0.3223], ["O", 0.1575, 0.3821, 0.2837], ["O", 0.0995, 0.7734, 0.3606], ["Sc", 0.5371, 0.3743, 0.5168], ["Ti", 0.1035, 0.1347, 0.7177], ["O", 0.1379, 0.8556, 0.4692], ["O", 0.8499, 0.5746, 0.7746], ["O", 0.4373, 0.1953, 0.4827], ["O", 0.1444, 0.3859, 0.8426], ["Ti", 0.44, 0.1905, 0.7047], ["Ti", 0.7927, 0.6358, 0.8354], ["Sc", 0.7466, 0.9409, 0.7818], ["O", 0.5061, 0.9639, 0.502], ["Sc", 0.9644, 0.7741, 0.4318], ["Sc", 0.3694, 0.1116, 0.8518], ["O", 0.9119, 0.5567, 0.2851], ["O", 0.4195, 0.2823, 0.3072], ["Sc", 0.5788, 0.1559, 0.4891], ["O", 0.5808, 0.851, 0.3819], ["Sc", 0.2388, 0.7406, 0.7003], ["O", 0.7404, 0.1378, 0.4764], ["Sc", 0.033, 0.3266, 0.3517], ["O", 0.0926, 0.9062, 0.6268], ["O", 0.5444, 0.6125, 0.2721], ["O", 0.2015, 0.654, 0.277], ["O", 0.6127, 0.2361, 0.7002], ["O", 0.1649, 0.3874, 0.4121], ["Sc", 0.4947, 0.6622, 0.3538], ["Sc", 0.5502, 0.4636, 0.3219], ["Sc", 0.7126, 0.0924, 0.3913], ["O", 0.9298, 0.69, 0.5412], ["O", 0.7029, 0.3764, 0.4812], ["O", 0.3746, 0.4596, 0.6221], ["O", 0.3831, 0.4675, 0.345], ["Sc", 0.6731, 0.4184, 0.7484], ["O", 0.6571, 0.0611, 0.7935], ["O", 0.6022, 0.3966, 0.6], ["O", 0.5477, 0.2548, 0.889], ["Sc", 0.3402, 0.416, 0.4335], ["H", 0.2388, 0.7248, 0.2504], ["H", 0.6252, 0.6758, 0.2571], ["H", 0.2008, 0.4726, 0.277], ["H", 0.8276, 0.5172, 0.3055], ["H", 0.4434, 0.3614, 0.8354], ["H", 0.4794, 0.7294, 0.88], ["H", 0.5939, 0.344, 0.8809], ["H", 0.0817, 0.5956, 0.8968]]}, "definitions": "The barrier for holes is the channel's valence edge less the insulator's, and that for electrons is the insulator's conduction edge less the channel's. By our own rule, the glass's valence edge passes over one filled level for every 20 anions, which in oxides usually puts it 0.2 to 0.7 eV under the highest, and with nitrogen can put it further. Its conduction edge passes over up to as many empty levels that are spread over fewer than ten atoms.", "run_times": ["r²SCAN and HSE06 on the channel in our DFT code, 2 runs (3 to 12 atoms): 17 to 235 s each on 16 vCPUs (AMD EPYC, Intel Xeon).", "melt, quench and vibrations of the glass with PET-MAD, 6 runs (104 atoms): 1,713 to 5,032 s each on 4 vCPUs (AMD EPYC).", "r²SCAN relaxation of the glass in our DFT code, 6 runs (104 atoms): 136 to 363 s each on 16 vCPUs (AMD EPYC).", "levels of the glass in our DFT code, once with HSE06 and twice with dielectric-dependent PBE0, 6 runs (104 atoms): 237 to 515 s each on 16 vCPUs (AMD EPYC, Intel Xeon).", "melt and quench of the film with PET-MAD, 16 runs (155 atoms): 1,728 to 3,609 s each on 4 vCPUs (AMD EPYC).", "relaxation of the sheet on the film with PET-MAD and D3, 16 runs (191 atoms): 370 to 751 s each on 4 vCPUs (AMD EPYC, Intel Xeon).", "r²SCAN+rVV10 relaxation of the stack in our DFT code, 16 runs (191 atoms): 115 to 387 s each on 16 vCPUs (AMD EPYC, Intel Xeon)."]}